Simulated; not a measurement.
{"formula": "Sc5Ag4In", "space_group": "P4/mmm", "property": "relaxed structure and formation energy", "method": {"name": "r²SCAN", "program": "dft", "known_error": "On alloys and other crystals with few anions or none in our tests, it missed measured formation enthalpies by 0.05 eV per atom and volumes by 1.5% on average. Its competing phases and elements may have used any of our builds. Put on one zero, their energies agreed within 0.13 meV per atom in nine of ten, but about one magnetic run in fifty ended in another state."}, "notes": ["A learned potential took the relaxation's first steps, and DFT finished it. No distortion of lower symmetry was looked for, except any that an order of spins or orbitals brings, so the crystal may be unstable against one.", "The hull is built from a list of measured and predicted phases of these elements, in the same method. Most of those were relaxed by a learned potential and then loosely by DFT, which in a few left the potential's cell as it was.", "In our tests the cohesive energies of 22 transition metals missed by 0.4 eV per atom on average, and a compound carries its elements' errors in proportion.", "The states at the Fermi level are averaged over about 0.1 eV.", "A label such as Sc1 counts that element's sites, in the structure's order.", "The formation energy is relative to hcp Sc (ferromagnetic in r²SCAN, unlike the real metal; the moments lower that metal by about 40 meV per Sc atom), fcc Ag and tetragonal In.", "Our list of phases has no other structure of this formula, so none was compared."], "structure": {"cell": {"a": 3.423, "c": 17.44}, "sites": [["Sc", "1a", 0, 0, 0], ["Sc", "2g", 0, 0, 0.1956], ["Sc", "2g", 0, 0, 0.3901], ["Ag", "2h", 0.5, 0.5, 0.0967], ["Ag", "2h", 0.5, 0.5, 0.2939], ["In", "1d", 0.5, 0.5, 0.5]], "relaxed_in": "r²SCAN", "before_relaxation": {"source": "a calculated one from the Alexandria database", "space_group": "P4/mmm", "cell": {"a": 3.424, "c": 17.682}, "sites": [["Sc", "1a", 0, 0, 0], ["Sc", "2g", 0, 0, 0.1956], ["Sc", "2g", 0, 0, 0.3903], ["Ag", "2h", 0.5, 0.5, 0.0971], ["Ag", "2h", 0.5, 0.5, 0.2935], ["In", "1d", 0.5, 0.5, 0.5]]}}, "values": {"formation_energy_eV_per_atom": -0.324, "energy_above_hull_meV_per_atom": 13, "cohesive_energy_eV_per_atom": 3.73, "band_gap_eV": 0.0, "states_at_fermi_level_per_eV_per_atom": 0.73, "unenhanced_sommerfeld_coefficient_mJ_per_K2_per_mol_of_atoms": 1.71, "density_g_per_cm3": 6.27, "volume_Å3_per_atom": 20.43, "magnetic_order": "none", "dimensions_of_bonding": 3, "is_polar": false, "nearest_neighbours_Å": {"Sc–Ag": 2.94, "Sc–In": 3.09}, "neighbours": {"Sc1": "8 Ag at 2.95 Å and 6 Sc (2 at 3.41 and 4 at 3.42 Å)", "Sc2": "8 Ag at 2.97 Å and 6 Sc (1 at 3.39, 1 at 3.41 and 4 at 3.42 Å)", "Sc3": "4 Ag at 2.94 Å, 4 In at 3.09 Å and 5 Sc (1 at 3.39 and 4 at 3.42 Å)", "Ag1": "8 Sc (4 at 2.95 and 4 at 2.97 Å) and 6 Ag (1 at 3.37, 4 at 3.42 and 1 at 3.44 Å)", "Ag2": "8 Sc (4 at 2.94 and 4 at 2.97 Å) and 5 Ag (4 at 3.42 and 1 at 3.44 Å)", "In": "8 Sc at 3.09 Å and 4 In at 3.42 Å"}, "shortest_distances_of_other_pairs_Å": {"Ag–In": 3.59}, "lowest_mixture_of_other_formulas": [{"formula": "ScAg", "space_group": "Pm-3m", "share_of_atoms": 0.4, "formation_energy_eV_per_atom": -0.266, "structure_is_from": "the Materials Project"}, {"formula": "ScAg2", "space_group": "I4/mmm", "share_of_atoms": 0.3, "formation_energy_eV_per_atom": -0.292, "structure_is_from": "the Materials Project"}, {"formula": "Sc2In", "space_group": "P6_3/mmc", "share_of_atoms": 0.3, "formation_energy_eV_per_atom": -0.477, "structure_is_from": "the Materials Project"}], "energy_above_that_mixture_meV_per_atom": 13}, "notes_on_the_results": {"notes": ["The relaxed crystal is itself among the listed phases, one from Alexandria.", "No lower state came from starting with parallel or opposed spins."]}, "run_times": {"relaxation_and_ground_state": ["The learned potential PET-MAD, first guess at the structure, which DFT may not use (10 atoms): 13 s on 4 vCPUs (AMD EPYC).", "r²SCAN single point, 12 runs: from 9 s (10 atoms, 162 k-points, light settings) to 37 s (10 atoms, 162 k-points, spin-polarised, light settings) on 4 vCPUs (AMD EPYC), summing to 3.9 min.", "r²SCAN single point (20 atoms, 100 k-points, spin-polarised, light settings): 15 s on 16 vCPUs (AMD EPYC).", "r²SCAN relaxation (10 atoms, 256 k-points, 4 steps): 11 s on 16 vCPUs (AMD EPYC).", "r²SCAN single point with band energies (10 atoms, 256 k-points, bands at 126 k-points): 9 s on 16 vCPUs (AMD EPYC).", "Together these used 26 vCPU-minutes."]}}